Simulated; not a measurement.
{"formula": "BaGeO3", "space_group": "C2/c", "property": "point defect", "of": {"defect": "O vacancy", "site": ["O", "8f", 0.2212, 0.4085, 0.3885]}, "method": {"name": "r²SCAN supercell at one k-point, searched from several starting structures in PBEsol, corrected for its size, and set against HSE06's band edges", "program": "VASP 6.6.1, with our DFT code for the band edges and the permittivity, and pydefect 0.10.1 for the correction", "known_error": "Seven anion vacancies' levels were 0.6 eV from measured ones on average; formation energies were 0.5 eV off for Schottky and Frenkel pairs, nearly all in halides, and a like calculation of neutral oxygen vacancies was 0.8 eV off."}, "notes": ["Charges from +2 to 0 were calculated, in a supercell of 90 atoms whose images lie 11.7 Å apart. There, at one mean-value k-point, away from Γ, VASP relaxed seven defect structures with PBEsol, and then, with r²SCAN, the best at each charge that the defect held. A relaxation stops, often at its first step in the second functional, once it is predicted to gain under 4 meV more in the first or 8 meV in the second, and that gain is counted. One that runs out of steps may have up to 50 meV left. The size correction (after Kumagai and Oba) uses a static permittivity of 7.2 to 8.8 by axis. Of three sites it is on the one that is lowest at a charge of +2, by 0.05 and 0.60 eV in PBEsol. Its other charges were started only there, and on another site its levels may differ. Of the five sites that O has, only three were calculated.", "The remaining notes are on the crystal's structure and ground state.", "The gap in r²SCAN is typically 20 to 30% too narrow, by our tests."], "caution": "Some of these results are doubtful; see the notes after them.", "structure": {"cell": {"a": 13.221, "b": 7.651, "c": 11.681, "beta": 111.69}, "sites": [["Ba", "4c", 0.25, 0.25, 0], ["Ba", "8f", 0.0869, 0.2404, 0.4993], ["Ge", "4e", 0, 0.8319, 0.25], ["Ge", "8f", 0.1243, 0.4577, 0.2468], ["O", "4e", 0, 0.3635, 0.25], ["O", "8f", 0.0479, 0.069, 0.8919], ["O", "8f", 0.1093, 0.3078, 0.7484], ["O", "8f", 0.1253, 0.409, 0.1037], ["O", "8f", 0.2212, 0.4085, 0.3885]], "relaxed_in": "r²SCAN", "starting_structure": "a calculated one from the Alexandria database"}, "values": {"host_band_gap_eV": 5.42, "stable_charges": [2, 1, 0], "further_charges_may_be_stable": true, "transition_levels": [{"charges": "+2/+1", "above_valence_band_eV": 1.13, "below_conduction_band_eV": 4.29}, {"charges": "+1/0", "above_valence_band_eV": 2.03, "below_conduction_band_eV": 3.39}], "formation_energy_with_fermi_level_at_valence_band_top_eV": {"+2": -2.71, "+1": -1.58, "0": 0.45}, "formation_energy_with_fermi_level_in_mid_gap_eV": 0.45, "growth_for_these_energies": {"favours_the_defect": "most", "chemical_potentials_from_elements_at_0_K_eV": {"O": -3.0}, "in_equilibrium_with": ["elemental Ge", "solid Ba₂GeO₄ from the Materials Project"]}, "opposite_growth": {"chemical_potentials_from_elements_at_0_K_eV": {"O": -1.1}, "in_equilibrium_with": ["O₂ gas at 1000 K and 1 bar"], "adds_to_formation_energy_eV": 1.9}, "unpaired_electrons": {"+2": 0, "+1": 1, "0": 0}, "capture_of_a_carrier": {"charge_before": 1, "captures": "electron", "zero_phonon_line_eV": 3.39, "relaxation_energy_eV": 1.26, "mean_phonon_energy_meV": 58, "huang_rhys_factor": 22.0, "classical_barrier_to_nonradiative_capture_eV": 0.89, "emission_peak_if_radiative_eV": 2.12, "emission_width_at_300_K_eV": 0.71}}, "ground_state": {"method": "r²SCAN", "program": "our DFT code", "energy_above_hull_meV_per_atom": 0, "magnetic_order": "none"}, "notes_on_the_results": {"notes": ["Aligned by the mean electrostatic potential, HSE06's valence-band top lies 0.79 eV below r²SCAN's, and its conduction-band bottom 0.38 eV above r²SCAN's, whose gap is 4.25 eV with the supercell's settings. Unless it is said below, a deep level stays put while those edges move, so its depth changes by that edge's shift.", "At a charge of +2, its nearest Ge (at first 1.72 Å away) moves about 0.5 Å outwards. At a charge of +1, with one unpaired electron and 65% of the atoms' spin on one Ge and one O, its nearest Ge (at first 1.72 Å away) moves about 0.05 Å outwards. At a charge of 0, its nearest Ge (at first 1.72 Å away) moves about 0.2 Å inwards.", "At a charge of +1 the defect can capture an electron from the conduction-band bottom, which frees 3.39 eV. The atoms then move, by 4.0 amu^½ Å in mass-weighted distance, and give 1.26 eV to phonons, so the emission peaks at 2.12 eV. Of that relaxation, 0.37 eV is the correction for the cell's size, mostly for the ions' polarisation beyond it. The motion and its forces are only those within the cell. By the forces that set off that motion, the phonons' mean energy is 58 meV, and so the Huang–Rhys factor is 22. That makes the band 0.63 eV wide at half its height in the cold, and 0.71 eV at 300 K. The two states' parabolas cross 0.89 eV up, which is the classical barrier to capture without light. Any error in HSE06's gap passes into these energies. Stiff modes rule the phonons' mean energy, so the Huang–Rhys factor is a lower bound. The electron is taken from its band's edge, though by this method it first traps itself in this crystal, by 0.33 eV, which would lower the zero-phonon line by as much. In our tests in GaN, this method's emission peaks were 0.15 to 0.9 eV too low.", "No run was made at a negative charge, since the search stops where PBEsol shows no level of the defect's own for more electrons, so such a state isn't ruled out.", "At a charge of +2, the Ge that has lost its O may regain a fourth bond by sharing an anion from nearby. Two thirds of such vacancies relaxed to that form in our runs, but no starting structure had it, and this one may have missed it. Of eight that missed it and were repeated in a larger supercell, two reached it there, in zircon-type YVO₄ and ScVO₄, and their energies fell by 1.7 and 1.0 eV. So here the energy at +2 may be too high, and a level too low or missing.", "O₂ is taken as no richer than at 1000 K and 1 bar, and all else is at 0 K. With the Fermi level less than 1.58 eV above the valence-band top its energy is below zero, so it would form until it had pushed the Fermi level back.", "HSE06 often makes so wide a gap too narrow, by a few tenths of an eV or, in the widest, by over 2 eV, so levels may lie further from one edge or both than is given, and one just inside the true gap may be missed. The edges' error also passes into the formation energies of charged states, and of those with a shallow or localised carrier."]}, "run_times": {"this_property": ["Our DFT code, r²SCAN single point (30 atoms, 18 k-points): 13 s on 4 vCPUs (AMD EPYC).", "Our DFT code, HSE06 single point with band energies (30 atoms, 15 k-points, bands at 1 k-point): 3.1 min on 16 vCPUs (AMD EPYC).", "Our DFT code, r²SCAN single point with band energies (30 atoms, 42 k-points, bands at 4 k-points): 9 s on 16 vCPUs (AMD EPYC).", "Our DFT code, r²SCAN DFPT Γ-point phonons, permittivity and Born charges with their ground state (30 atoms, 18 k-points, further k-points of its own for the field's response): 1.8 min on 16 vCPUs (AMD EPYC).", "pydefect, finite-size charge corrections, 9 runs: 2 to 4 s each on 4 vCPUs (AMD EPYC), summing to 23 s.", "Its runs, timed or not, include those on the perfect crystal, and any on an element, but not those behind its hull of competing phases."]}}